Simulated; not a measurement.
{"property": "capture of carriers at a defect's level", "host": "monoclinic ZrO₂", "formula": "ZrO2", "space_group": "P2_1/c", "defect": "Re on a site of Zr", "symbol": "Re_Zr", "level": "(-1/-2)", "method": "Every value is calculated by DFT, and not measured, in our plane-wave PAW DFT code. Each is under its method's name: the screened hybrid HSE06; DD-r²SCAN, which is r²SCAN with a share of 1/ε∞ = 0.206 of unscreened exact exchange; the middle-range hybrid HISS; or plain r²SCAN, whose gap is too narrow. The cell has 144 sites, on r²SCAN's lattice, with one mean-value k-point and smooth cutoffs centred on 510 eV (HSE06 and HISS) and 540 eV (DD-r²SCAN and r²SCAN). Each charge's start came from a search of many sites, shapes and spins in r²SCAN and HSE06. HSE06 relaxed those starts. To find two states that a downhill path joins, one charge's structure is then given the other charge and relaxed. Each method relaxed both states at those spins, and followed each along the line through the minima, with closed shells kept unpolarised. Lower electronic states were searched for at both minima's structures, and not at the other points. The points take a looser SCF tolerance than the default, which moved a test's energy by under 0.2 meV. Where the carrier leaves its orbital on the defect, the difference of the two curves is extended as a straight line. Levels have Kumagai and Oba's correction (Phys. Rev. B 89, 195205), and count from that method's own band edges. The ions beyond the cell are added, as a second vibration that a point charge displaces, to the relaxation energies, Huang–Rhys factors, light, barriers and cross-sections. Cross-sections follow Alkauskas, Yan and Van de Walle (Phys. Rev. B 90, 075202), on each method's anharmonic curves. All take HSE06's electron–phonon coupling with the bands within 26 meV of the edge, uncorrected for the cell's charge, and a point charge's Sommerfeld factor at HSE06's harmonic mean mass. That analysis is by our own code. There is no spin–orbit coupling, dispersion term, vibrational entropy or narrowing of the gap by vibrations.", "lab_check": {"result": "This kind missed most of the marks that were set before it was compared with measurements. Only its levels passed. The figures are HSE06's, mostly for Si, Ge and GaN, and no gate oxide or silicon nitride was checked.", "levels": "Passed in HSE06 and DD-r²SCAN, and missed in the other two. 55 of 57 were found, and missed by 0.13 eV on average (10% of the gap), and by up to 0.67. DD-r²SCAN's missed by 0.13, HISS's by 0.18 and r²SCAN's by 0.28. Differences within a host missed by 0.14 eV, which is 90% of their mean size, though those over 0.2 eV had the right sign in 93% of pairs. The only three in oxides (Ga₂O₃ and ZnO) were all about 0.4 eV too shallow (34 to 71% of their depth). HSE06's gaps of GaN and AlN are 8% too narrow, and the other hybrids' 5 to 16% too wide. Oxides' gaps may be further off.", "relaxation_energies": "Missed. 20 were too large by 0.17 eV on average (53% of the measured mean), as an offset and not a factor, and the other hybrids' were larger still. In GaN about 0.07 eV of that comes from how the measured ones are defined. Changes within a host were good to 28%, and those over 0.1 eV had the right sign in 96% of pairs. Ten phonon energies were 37% too low, largely as they leave out the ions beyond the cell.", "light": "Missed. All 16 energies were too low, by 0.45 eV on average (17%; DD-r²SCAN's missed by 12% and HISS's by 11%) and by up to 1.3 in ZnO, though changes over 0.2 eV within a host all had the right sign. Ten widths in GaN were within 11% on average, but their order was unreliable.", "cross_sections": "Missed badly. 30 of 44 got a value. The 16 that release under three times their relaxation energy were off by a median factor of 10, and by up to 10⁵. The other 14 were off by a median factor of about 6,000, and by up to 10¹⁰ or more, nearly all too low, as were all 7 at attractive centres.", "barriers": "Missed. The cross-sections' own had a value for only 11, which missed by 0.02 eV on average, or as much as their size. Of the 16 classical barriers on the curves, 8 were under 0.1 eV, and the rest were 0.12 to 2.3 eV. So a high barrier or a small cross-section here doesn't show that the real capture is slow."}, "known_error": "A random sample, of 69 levels of 25 defects, was repeated in HSE06 in a cell about twice as large, at one k-point. In gaps over 2 eV the levels moved by 0.3% of the gap on average, the relaxation energies by 1.5% of their mean and the barriers by 5% of theirs. In narrower gaps those were 1.3%, 7% and 27%, the last mostly in a few cases. Cross-sections typically moved under twofold, but at worst by over 10⁵ (in Ge). By the later, fuller set of those repeats, about one in nine distances between the minima, and one in seven Huang–Rhys factors, moved by 10% or more. Searching 26 crossings in all coordinates changed their barriers by about 20% of their mean, and lowered 5 by over 0.1 eV. In a small cell, VASP's HSE06 repeated 172 sums of the two relaxation energies to 0.3% of their mean in the wider gaps, and to 0.5% in the narrower. In one more it ended in another electronic state, and was 55% higher. A barrier that rests on an extended curve is rough. Searching 47 defects again, with three times the random moves, found a state that was over 0.1 eV lower at 5 of their 154 stable charges (3%), all in oxides.", "definitions": "Q is the mass-weighted distance along the straight line from the higher charge's minimum (x = 0) to the lower's (x = 1). A charge's relaxation energy is its energy at the other's structure above its own minimum. Its phonon energy is from the cell's curvature along Q about that minimum, and its Huang–Rhys factor counts the phonons in its relaxation. A barrier on the curves is the least classical energy at which the two states meet, with the carrier at its band's edge. Tunnelling or a crossing off the line can make a real activation energy far lower, and a repulsive centre's field adds to it. Marcus's is (released − λ)²/4λ, for the mean relaxation energy λ, where the two are within twofold. A capture is inverted if it releases more than the final charge's relaxation energy. Light's energies are vertical ones, between the level and that band's edge. They're given where they lie in the gap and both charges keep the carrier on the defect, and don't show that it glows. A width is at half height, for a Gaussian. It takes one vibration along the line for all those in the cell, and so is narrower than they would give wherever soft and stiff ones both take part. A cross-section is for direct capture by many phonons alone, into one final structure, and is the coefficient over √(3kT/m), with the density-of-states mass. It leaves out capture through excited or hydrogen-like states, other vibrations, Auger capture and light, so a real one can be far larger. The carrier is taken to be in its band, though many oxides trap holes by themselves. A host's atom between the sites, with an empty site beside it, has sometimes just swung aside by about 1 Å, with its bonds whole. A small v is a vacancy.", "notes_with_values_in_HSE06_unless_they_name_another_method": ["In this host HSE06 traps a hole with no defect, about 0.18 eV from its band's edge. So a defect binds one only by as much as its level is deeper than that.", "Some of these results are doubtful; see the notes after them."], "band_gap_eV": {"HSE06": 5.29, "DD-r²SCAN": 6.01, "HISS": 6.14, "r²SCAN": 4.15}, "level_above_valence_band_eV": {"HSE06": 5.1, "DD-r²SCAN": 5.62, "HISS": 6.0, "r²SCAN": 4.23}, "distance_between_the_minima_u½Å": {"HSE06": 5.27, "DD-r²SCAN": 4.86, "HISS": 2.06, "r²SCAN": 5.08}, "longest_move_of_an_atom_Å": {"HSE06": 0.35, "DD-r²SCAN": 0.33, "HISS": 0.14, "r²SCAN": 0.35}, "part_of_each_relaxation_energy_from_ions_beyond_the_cell_eV": 0.27, "states": [{"charge": -1, "net_spin_μB": 2, "structure_in_HSE06": "One Re lies on a 7-fold site of Zr, with 6 O at 2.01 to 2.21 Å.", "relaxation_energy_eV": {"HSE06": 1.51, "DD-r²SCAN": 1.52, "HISS": 0.93, "r²SCAN": 1.36}, "phonon_energy_meV": {"HSE06": 24, "DD-r²SCAN": 25, "HISS": 36}, "Huang_Rhys_factor": {"HSE06": 54.0, "DD-r²SCAN": 52.0, "HISS": 21.0}}, {"charge": -2, "net_spin_μB": 1, "structure_in_HSE06": "One Re lies 0.50 Å from a 7-fold site of Zr, with 6 O at 2.00 to 2.56 Å and 1 Zr at 2.86 Å.", "relaxation_is_a_rough_one_from_an_extended_curve_in": "HSE06", "relaxation_energy_eV": {"HSE06": 1.07, "DD-r²SCAN": 0.72, "HISS": 0.78}, "phonon_energy_meV": {"HSE06": 19, "DD-r²SCAN": 18, "HISS": 33}, "Huang_Rhys_factor": {"HSE06": 46.0, "DD-r²SCAN": 28.0, "HISS": 19.0}}], "electron_capture": {"reaction": "Re_Zr(-1) + e⁻ → Re_Zr(-2)", "centre": "repulsive", "energy_released_eV": {"HSE06": 0.19, "DD-r²SCAN": 0.39, "HISS": 0.14, "r²SCAN": -0.08}, "barrier_rests_on_an_extended_curve_in": "HSE06", "barrier_on_the_curves_eV": {"DD-r²SCAN": 0.07}, "Marcus's_barrier_eV": {"HSE06": 0.23, "HISS": 0.15}, "absorbed_light_that_frees_the_carrier_eV": {"HSE06": 1.7, "DD-r²SCAN": 1.91, "HISS": 1.07, "r²SCAN": 1.28}, "direct_multiphonon_cross_section_at_300_K_cm²": {"HSE06": 4.1e-19, "DD-r²SCAN": 2.7e-16}, "its_range_among_the_hybrids_in_decades": 2.8, "in_HSE06": {"coupling_eV_per_u½Å": 0.038, "coupling_taken_at": "Re_Zr(-2)", "Sommerfeld_factor_at_300_K": 0.012, "coefficient_at_300_K_cm³_per_s": 2.8e-12, "cross_section_cm²": {"150 K": 4e-22, "450 K": 6.8e-18}, "its_activation_energy_near_300_K_eV": 0.21}}, "hole_capture": {"reaction": "Re_Zr(-2) + h⁺ → Re_Zr(-1)", "centre": "attractive", "energy_released_eV": {"HSE06": 5.1, "DD-r²SCAN": 5.62, "HISS": 6.0, "r²SCAN": 4.23}, "barrier_rests_on_an_extended_curve_in": "DD-r²SCAN and HISS", "barrier_on_the_curves_eV": {"HSE06": "over 2.5", "DD-r²SCAN": "over 2.5", "HISS": "over 2.5"}, "Marcus's_barrier_eV": {"HSE06": "over 2.5", "HISS": "over 2.5"}, "emitted_light_eV": {"HSE06": 3.59, "DD-r²SCAN": 4.1, "HISS": 5.07, "r²SCAN": 2.87}, "its_width_at_0_K_eV": {"HSE06": 0.47, "HISS": 0.52}, "doubts_on_the_cross_section": "In HSE06 the capture releases over three times its relaxation energy, where one vibration gives far too little, and other routes usually take over. An attractive centre often captures much faster through its hydrogen-like states.", "direct_multiphonon_cross_section_at_300_K_cm²": {"HSE06": "under 1e-24", "DD-r²SCAN": "under 1e-24"}, "in_HSE06": {"coupling_eV_per_u½Å": 0.011, "coupling_taken_at": "Re_Zr(-2)", "Sommerfeld_factor_at_300_K": 26.0}}, "agreement_between_methods": {"the_level_lies": {"in the gap's upper half": "HSE06, DD-r²SCAN and HISS", "outside the gap": "r²SCAN"}, "the_lower_barrier_on_the_curves_is": {"the electron's": "HSE06, DD-r²SCAN and HISS"}, "the_electron's_capture_is": {"not inverted": "HSE06, DD-r²SCAN and HISS"}, "the_hole's_capture_is": {"inverted": "HSE06, DD-r²SCAN and HISS"}, "range_of_λ_among_the_hybrids_as_percent_of_its_mean": 40}, "atoms_in_HSE06": {"orbital_that_takes_the_carrier": "By Löwdin's projections at x = 0.75 and one k-point, which can make like atoms differ, it has 64% on Re1 (mostly d) and 7% on Zr3 (mostly d), and 1% on the half of the atoms that is furthest from the defect.", "bonds_and_near_distances_that_change_most_Å_from_-1_to_-2": ["Zr2–Re1 3.339 → 2.860", "O5–Re1 2.195 → 2.557", "Zr2–O9 2.273 → 2.423", "O1–Zr1 2.101 → 2.012", "Zr2–O8 2.074 → 2.158", "O2–Re1 2.028 → 2.107"], "columns": "atom | place at x = 0, in Å from the defect's middle | move to x = 1, in Å | moments at x = 0 and 1, in μB | Bader charges likewise", "nearest_atoms": ["Re1 | 0.00 0.00 0.00 | 0.04 -0.16 -0.27 | 1.63 0.93 | 1.90 1.52", "O1 | -0.72 -0.76 -1.71 | -0.30 -0.16 -0.07 | 0.07 0.05 | -1.29 -1.25", "O2 | -1.73 1.05 -0.10 | 0.03 -0.04 -0.03 | 0.04 0.01 | -1.27 -1.29", "O3 | -1.11 -1.52 0.95 | 0.04 -0.06 -0.08 | 0.03 0.02 | -1.30 -1.30", "O4 | 1.12 1.50 -1.04 | -0.01 0.01 0.03 | 0.02 0.03 | -1.35 -1.36", "O5 | 0.72 1.31 1.61 | 0.06 0.06 0.03 | 0.04 0.00 | -1.36 -1.35", "O6 | 1.68 -1.20 -0.79 | 0.23 -0.05 0.03 | 0.03 0.00 | -1.36 -1.35", "O7 | 1.33 -1.29 2.03 | -0.01 0.02 -0.01 | 0.04 0.02 | -1.35 -1.35", "Zr1 | -2.47 0.37 -1.99 | -0.06 0.02 0.00 | 0.01 0.00 | 2.72 2.70", "Zr2 | 0.49 -2.27 -2.40 | -0.01 0.12 0.12 | 0.01 -0.05 | 2.72 2.56", "Zr3 | 2.70 0.34 -1.98 | -0.03 0.00 0.03 | 0.00 -0.02 | 2.73 2.67", "O8 | -1.23 -3.38 -2.72 | 0.02 -0.04 -0.01 | 0.00 0.00 | -1.34 -1.34", "O9 | 1.58 -3.83 -3.64 | 0.02 0.00 0.02 | 0.00 0.00 | -1.39 -1.39"]}, "curves_in_HSE06": {"columns": "x | Q in u½Å | the cell's energy in eV above its own minimum, of Re_Zr(-1) | of Re_Zr(-2). Brackets mark a point that the curve leaves out, as one charge's electrons are changing their state there or before it, and a dash one that wasn't obtained.", "points": ["-0.99 | -5.20 | 2.627 | (2.991)", "-0.75 | -3.96 | 1.424 | (1.799)", "-0.52 | -2.72 | 0.625 | (1.012)", "-0.29 | -1.52 | 0.180 | (0.576)", "0.00 | 0.00 | 0.000 | (0.400)", "0.25 | 1.32 | 0.111 | (0.327)", "0.50 | 2.64 | 0.402 | (0.190)", "0.75 | 3.96 | 0.793 | 0.060", "1.00 | 5.27 | 1.241 | 0.000", "1.40 | 7.41 | 2.365 | 0.253", "1.60 | 8.45 | 3.190 | 0.632", "1.85 | 9.75 | 4.557 | 1.437", "2.08 | 10.99 | 6.290 | 2.640"]}, "host_crystal": {"primitive_cell_Å": ["5.1534 0.0000 -0.0098", "0.0000 5.2249 0.0000", "-0.8617 0.0000 5.2606"], "supercell_matrix": [[-1, -2, -1], [1, -2, 1], [-2, 1, 1]], "nearest_image_Å": 12.5, "means_over_directions_in_r²SCAN": {"optical_permittivity": 4.86, "static_permittivity": 20.1, "mean_longitudinal_optical_phonon_meV": 87}, "masses_of_one_band_and_valley_in_HSE06": {"electron": {"density_of_states": 3.1, "harmonic_mean": 1.4}, "hole": {"density_of_states": 3.3, "harmonic_mean": 2.6}}}, "notes_on_the_results": {"notes_with_values_in_HSE06_unless_they_name_another_method": ["This Re_Zr(-2) lies 0.20 eV above the lowest that was found at that charge, and so is metastable. The level between the two charges' lowest states is at 4.90 eV from the valence band's edge.", "Re_Zr(-2) is never the lowest charge (a negative U), by at least 0.06 eV: -1 and -5 are equal at 4.84 eV from the valence band's edge.", "At the other charge's structure Re_Zr(-2) has a lower electronic state than the one whose values are given: by 0.09 eV in DD-r²SCAN (net spin 3 μB) and 0.12 eV in HISS (net spin 3 μB).", "In HSE06 and DD-r²SCAN the carrier changes its orbital on the defect between the minima. The curves keep to one orbital, so barriers beyond that change are less sure.", "In HISS an atom ended over 0.25 Å from its start, so the values are for another structure than HSE06's.", "In r²SCAN the level lies outside the gap, so one of the two charges would give up its carrier to a band.", "In r²SCAN the two states didn't keep one localised orbital and their own minima along the line, so there are no curves."]}, "run_times": ["HSE06 relaxation and search for lower electronic states in our DFT code (144 atoms): 57 s on one H200.", "HSE06 relaxation and search for lower electronic states in our DFT code, 3 runs (144 atoms): 41 to 57 s each on one H100.", "HSE06 in our DFT code: both charges' relaxations, the points of both curves, and the searches for lower electronic states (144 atoms): 336 s on one H100.", "HSE06 relaxation of the perfect supercell, and band edges in the primitive cell, in our DFT code (144 atoms): 16 s on one H200.", "HSE06 electron–phonon couplings with the band edges in our DFT code (144 atoms): 97 s on one H100.", "DD-r²SCAN in our DFT code: both charges' relaxations, the points of both curves, and the searches for lower electronic states (144 atoms): 438 s on one H100.", "DD-r²SCAN relaxation of the perfect supercell, and band edges in the primitive cell, in our DFT code (144 atoms): 24 s on one H200.", "HISS in our DFT code: both charges' relaxations, the points of both curves, and the searches for lower electronic states (144 atoms): 412 s on one H100.", "HISS relaxation of the perfect supercell, and band edges in the primitive cell, in our DFT code (144 atoms): 33 s on one H200.", "r²SCAN in our DFT code: both charges' relaxations, the points of both curves, and the searches for lower electronic states (144 atoms): 1,766 s on 32 vCPUs (AMD EPYC 9755).", "r²SCAN relaxation of the perfect supercell, and band edges in the primitive cell, in our DFT code (144 atoms): 12 s on 32 vCPUs (AMD EPYC)."]}